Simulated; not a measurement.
{"title": "Diffusion of Rh through β-Ta, as an interstitial", "series": ["Guests in β-Ta, between the sites", "Rh in elemental metals, between the sites"], "method": "Plane-wave PAW DFT in our DFT code, in a neutral periodic cell of the ideal crystal, of fixed size, at 0 K, with no zero-point energy or spin–orbit coupling. The learned potential PET-OMat-S 1.0 proposed starting structures, and gives none of the values. r²SCAN relaxed them with quicker settings: a 2×2×2 k-mesh, a smearing of 0.2 eV, coarser grids, larger cores for a host's late metals, and plane waves that fade out around 390 eV. r²SCAN's energies are single points at those structures, on a 5×5×5 mesh (interpolated from a coarser one) with that cutoff at 450 eV and a search for lower electronic and magnetic states, and are extrapolated from a smearing of 0.1 eV to none. PBEsol, RPBE and optB86b-vdW gave single points on the coarse mesh, with spin only where r²SCAN has moments and with those structures stretched to each one's own lattice, and take r²SCAN's correction for the mesh. Tantalum has 13 valence electrons.", "search": "The potential found 16 forms and tried 78 paths between them. r²SCAN then made 25 relaxations, screened the saddles that could matter by single points, and made 23 climbing-image elastic bands, from bent starts. No saddle's vibrations were calculated. The search lets the guest push out a host atom that stays near, but adds no other defect to the ideal crystal. This is diffusion through the perfect lattice, while in a real film grain boundaries are often much faster.", "definitions": "The migration barrier is the highest saddle of the lowest path found on which the guest can travel without end, over the defect's lowest form. The highest saddle over the guest's own element is the solution energy plus the barrier. The guest comes from face-centred cubic Rh. A relaxation volume is by how much the defect would swell the crystal at a fixed shape (which the bulk modulus also assumes), and directions are on the conventional cell's three axes.", "known_errors": "Against measurements, the main method's activation energies, by the lower of both routes, were 24% off on average (0.28 eV, and at worst 56% too low, for Ni in Zr) for 5 fast diffusers in Ti and Zr. Differences between guests in one host were off by 0.26 eV, which is 26% of their mean size, and 6 of the 6 over 0.3 eV had the right sign. That misses our mark for the values. The barrier wasn't checked apart from the other terms. In tests, a final mesh 1.6 times as dense moved 9 barriers by 0.01 eV on average (0.4% of their size, and 0.03 eV at most), and 21 vacancies' formation energies by 0.03 eV on average (1.4% of their size, and 0.13 eV at most). Cells of twice the size moved 14 barriers by 0.09 eV on average (3.0% of their size, and 0.39 eV at most), and 12 vacancies' formation energies by 0.07 eV on average (2.3% of their size, and 0.29 eV at most). VASP in our DFT code's place moved 7 barriers by 0.01 eV on average (0.3% of their size, and 0.02 eV at most), and 4 vacancies' formation energies by 0.01 eV on average (0.3% of their size, and 0.02 eV at most). The search can miss a lower path or form. Of 53 routes that a test searched again, twice as hard and with other potentials, 4 ended with a saddle or a resting form over 0.1 eV lower, and 2 with one that much higher, by up to 23% of the barrier. ", "host": {"name": "β-Ta", "structure": "σ type (the β phase)", "space_group": "P4_2/mnm (136)", "r²SCAN lattice constants, Å": [10.209, 10.209, 5.304], "r²SCAN bulk modulus, GPa": 203, "supercell": "120 sites, at least 14.44 Å from their images"}, "values": {"migration barrier, eV": {"r²SCAN": 1.34, "PBEsol": 1.29, "RPBE": 1.21, "optB86b-vdW": 1.26}, "solution energy, eV": {"r²SCAN": 1.7, "PBEsol": 1.78, "RPBE": 1.68, "optB86b-vdW": 1.71}, "highest saddle over the guest's own element, eV": {"r²SCAN": 3.04, "PBEsol": 3.07, "RPBE": 2.9, "optB86b-vdW": 2.97}, "highest saddle over the guest on a host's site, eV": {"r²SCAN": 4.45, "PBEsol": 4.45, "RPBE": 4.2, "optB86b-vdW": 4.32}, "directions": "That barrier is for travel in all three dimensions.", "agreement": "r²SCAN, PBEsol, RPBE and optB86b-vdW put the migration barrier from 1.21 to 1.34 eV, a spread of 10% of r²SCAN's value."}, "rates": {"about": "Each is log₁₀ of a rate in s⁻¹, as ν exp(−E/kT) with that functional's energy. ν is 2.3 THz, the frequency in a sine-shaped well of the limiting hop's r²SCAN height, length and mass. That leaves out the entropy and the number of equivalent hops, which can add two or more decades, and an error of 0.1 eV is 0.75 decades at 400 °C.", "one interstitial's passages over the highest saddle": {"100 °C": {"r²SCAN": -5.8, "PBEsol": -5.1, "RPBE": -4.0, "optB86b-vdW": -4.7}, "400 °C": {"r²SCAN": 2.3, "PBEsol": 2.7, "RPBE": 3.3, "optB86b-vdW": 2.9}, "800 °C": {"r²SCAN": 6.1, "PBEsol": 6.3, "RPBE": 6.7, "optB86b-vdW": 6.4}}}, "the lowest form, in r²SCAN": {"form": "The guest lies off the sites, 1.76 Å from the nearest.", "guest's nearest atoms' distances, Å": {"Ta": [2.33, 2.41, 2.41, 2.57, 2.58]}, "guest's Bader charge, e": -1.75, "guest's Bader volume, Å³": 19.4, "guest's moment, μB": 0.0, "relaxation volume, Å³": 18.3, "atoms around the guest (x y z from it, Å)": "Ta 1.65 -1.64 0.00; Ta -1.29 1.31 1.56; Ta -1.29 1.31 -1.56; Ta -1.40 -2.16 0.00; Ta 2.16 1.41 0.00; Ta -0.35 -1.59 2.61; Ta -0.35 -1.59 -2.61; Ta 1.60 0.36 2.61; Ta 1.60 0.36 -2.61; Ta -3.46 0.12 0.00; Ta -0.11 3.47 0.00"}, "the highest saddle, in r²SCAN": {"on a hop in which": "the guest moves 2.84 Å and an atom of Ta moves 1.39 Å", "guest's nearest atoms' distances, Å": {"Ta": [2.35, 2.4, 2.43, 2.49, 2.53]}, "guest's Bader charge, e": -1.63, "guest's Bader volume, Å³": 19.1, "guest's moment, μB": 0.0, "relaxation volume, Å³": 21.3, "atoms around the guest (x y z from it, Å)": "Ta -2.19 0.84 -0.08; Ta 1.33 1.25 -1.57; Ta 1.75 0.18 1.68; Ta -0.71 -1.96 1.35; Ta 0.54 -1.83 -1.66; Ta -1.52 0.63 2.59; Ta -1.44 0.59 -2.66; Ta 0.70 2.81 1.30; Ta -2.27 -2.29 -1.35"}, "path": {"about": "Energies here are r²SCAN's with the quicker settings, over form A, which is the lowest with the final ones. These hops can be repeated without end, and each round advances the guest by 5.3 Å along [0 0 1] on average.", "forms": {"A": {"energy, eV": 0.0, "form": "The guest lies off the sites, 1.76 Å from the nearest."}, "B": {"energy, eV": 0.99, "form": "The guest lies off the sites, 1.33 Å from the nearest. Empty or shared site: Ta (1.3 Å from the guest). An atom of Ta lies off the sites, 2.29 Å from the guest."}, "C": {"energy, eV": 0.01, "form": "The guest lies off the sites, 1.86 Å from the nearest."}}, "hops": [{"from": "A", "to": "B", "in which": "the guest moves 2.84 Å and an atom of Ta moves 1.39 Å", "top, eV": 1.31}, {"from": "B", "to": "C", "in which": "the guest moves 1.58 Å", "top, eV": 1.02}, {"from": "C", "to": "B", "in which": "the guest moves 1.58 Å", "top, eV": 1.02}, {"from": "B", "to": "A", "in which": "the guest moves 2.84 Å and an atom of Ta moves 1.39 Å", "top, eV": 1.31}]}, "run_times": ["r²SCAN relaxation of the perfect supercell, in our DFT code (120 atoms): 214 s on 16 vCPUs (AMD EPYC).", "r²SCAN single points at the full cutoff, on the fine mesh with a search for lower electronic states, and on the coarse mesh, in our DFT code (120 atoms): 1,021 s on 16 vCPUs (AMD EPYC).", "single points in PBEsol, RPBE, optB86b-vdW, in our DFT code (120 atoms): 202 s on 8 vCPUs (AMD EPYC).", "relaxations of a reference crystal or molecule in each functional, in our DFT code, 6 runs (1 to 30 atoms): 5 to 105 s each on 8 vCPUs (AMD EPYC).", "a search for forms and paths with the learned potential PET-OMat-S 1.0, which only proposes structures (121 atoms): 1,302 s on 8 vCPUs (Intel Xeon).", "a stretch of the search for the lowest path, which is many r²SCAN relaxations and elastic bands, in our DFT code (121 atoms): 1,278 s on one H100.", "r²SCAN single points at the full cutoff, on the fine mesh with a search for lower electronic states, and on the coarse mesh, in our DFT code, 4 runs (121 atoms): 45 to 47 s each on one H100.", "single points in PBEsol, RPBE, optB86b-vdW, in our DFT code (121 atoms): 26 s on one H100."]}